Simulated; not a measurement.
{"formula": "Sr2Co(PO4)2", "space_group": "P2_1/c", "property": "relaxed structure and formation energy", "method": {"name": "r²SCAN+U (U = 2.3 eV on Co)", "program": "dft", "known_error": "On oxides and halides with a U in our tests, it missed measured formation enthalpies by 0.03 eV per atom and volumes by 1% on average. Its competing phases and elements may have used one too. Put on one zero, their energies agreed within 0.13 meV per atom in nine of ten, but about one magnetic run in fifty ended in another state."}, "notes": ["A learned potential took the relaxation's first steps, and DFT finished it. No distortion of lower symmetry was looked for, except any that an order of spins or orbitals brings, so the crystal may be unstable against one.", "The hull is built from a list of measured and predicted phases of these elements, in the same method. Most of those were relaxed by a learned potential and then loosely by DFT, which in a few left the potential's cell as it was.", "The energies of the metals with a U, and of O₂, F₂ and Cl₂, each have a shift that is fitted to measured formation enthalpies.", "A label such as Sr1 counts that element's sites, in the structure's order.", "The formation energy is relative to fcc Sr (ferromagnetic in r²SCAN, unlike the real metal; the moments lower that metal by about 8 meV per Sr atom), Co's fitted energy, black P (measured enthalpies usually start from red P or else from white P, which lies higher) and O₂'s fitted energy.", "Our list of phases has no other structure of this formula, so none was compared.", "In our tests on oxides, the gap in r²SCAN with a U missed measured ones by 0.5 eV on average, and was about as often too wide as too narrow.", "r²SCAN+U can choose the wrong magnetic order, or give one to a crystal that really has none."], "caution": "Some of these results are doubtful; see the notes after them.", "structure": {"cell": {"a": 11.716, "b": 10.018, "c": 9.068, "beta": 97.35}, "sites": [["Sr", "4e", 0.1515, 0.1497, 0.6677], ["Sr", "4e", 0.1896, 0.728, 0.3376], ["Sr", "4e", 0.4946, 0.6139, 0.6965], ["Co", "2a", 0, 0, 0], ["Co", "4e", 0.3239, 0.1092, 0.3734], ["P", "4e", 0.0417, 0.0699, 0.2928], ["P", "4e", 0.2868, 0.0729, 0.9903], ["P", "4e", 0.3737, 0.6032, 0.0645], ["O", "4e", 0.0207, 0.1549, 0.1452], ["O", "4e", 0.0576, 0.575, 0.7393], ["O", "4e", 0.0657, 0.5843, 0.1296], ["O", "4e", 0.1485, 0.124, 0.3898], ["O", "4e", 0.165, 0.0199, 0.9318], ["O", "4e", 0.2951, 0.7106, 0.1154], ["O", "4e", 0.2918, 0.1281, 0.1478], ["O", "4e", 0.3161, 0.1864, 0.8848], ["O", "4e", 0.3412, 0.0414, 0.6041], ["O", "4e", 0.3605, 0.6043, 0.8913], ["O", "4e", 0.3735, 0.5389, 0.4723], ["O", "4e", 0.5022, 0.132, 0.3637]], "relaxed_in": "r²SCAN+U (U = 2.3 eV on Co)", "before_relaxation": {"source": "a measured one from the Crystallography Open Database", "space_group": "P2_1/c", "cell": {"a": 11.699, "b": 9.996, "c": 9.067, "beta": 97.51}, "sites": [["Sr", "4e", 0.1513, 0.1486, 0.6652], ["Sr", "4e", 0.1906, 0.73, 0.3375], ["Sr", "4e", 0.4926, 0.6136, 0.6968], ["Co", "2a", 0, 0, 0], ["Co", "4e", 0.3244, 0.1105, 0.374], ["P", "4e", 0.0417, 0.07, 0.2927], ["P", "4e", 0.2905, 0.0672, 0.9914], ["P", "4e", 0.3718, 0.6045, 0.0656], ["O", "4e", 0.0172, 0.1549, 0.1387], ["O", "4e", 0.056, 0.5773, 0.7413], ["O", "4e", 0.0616, 0.5832, 0.1257], ["O", "4e", 0.1502, 0.1243, 0.3854], ["O", "4e", 0.1685, 0.0225, 0.9303], ["O", "4e", 0.2911, 0.7106, 0.1172], ["O", "4e", 0.2963, 0.1232, 0.1476], ["O", "4e", 0.3187, 0.1845, 0.8862], ["O", "4e", 0.3433, 0.0453, 0.6034], ["O", "4e", 0.3627, 0.6109, 0.8937], ["O", "4e", 0.3771, 0.5454, 0.4656], ["O", "4e", 0.4984, 0.1297, 0.3576]]}}, "values": {"formation_energy_eV_per_atom": -2.855, "energy_above_hull_meV_per_atom": 0, "band_gap_eV": 3.79, "gap_is_direct": false, "least_direct_gap_eV": 3.81, "density_g_per_cm3": 4.0, "volume_Å3_per_atom": 13.53, "magnetic_order": "ferrimagnetic", "kind_of_order_is_decided_in_this_method": false, "net_moment_μB_per_formula_unit": 1.0, "dimensions_of_bonding": 3, "is_polar": false, "nearest_neighbours_Å": {"P–O": 1.52, "Co–O": 2.03, "Sr–O": 2.44}, "neighbours": {"Sr1": "9 O at 2.48 to 3.04 Å [1 more O at 3.52 Å]", "Sr2 and Sr3": "8 O at 2.44 to 3.01 Å [more O from 3.38 Å]", "Co1": "6 O (2 at 2.03, 2 at 2.11 and 2 at 2.31 Å) [CoO₆ octahedron, uneven bonds, angles 69 to 111°]", "Co2": "6 O at 2.04 to 2.18 Å [CoO₆ octahedron, angles 68 to 105°]", "P1, P2 and P3": "4 O at 1.52 to 1.58 Å", "O1, O5, O8, O9, O10 and O12": "1 P at 1.54 to 1.58 Å, 1 Co at 2.03 to 2.18 Å (P–O–Co 93 to 148°) and 2 Sr at 2.48 to 2.89 Å", "O2": "1 P at 1.55 Å, 1 Co at 2.31 Å (P–O–Co 88°) and 2 Sr at 2.59 and 2.79 Å", "O3": "1 P at 1.52 Å and 2 Sr at 2.56 and 2.65 Å", "O4": "1 P at 1.53 Å, 1 Co at 2.08 Å (P–O–Co 132°) and 2 Sr at 2.53 and 3.04 Å", "O6": "1 P at 1.53 Å and 3 Sr (1 at 2.50, 1 at 2.73 and 1 at 2.94 Å)", "O7": "1 P at 1.53 Å, 1 Co at 2.04 Å (P–O–Co 152°) and 1 Sr at 2.79 Å", "O11": "1 P at 1.53 Å and 3 Sr (1 at 2.44, 1 at 2.77 and 1 at 3.01 Å)"}, "shortest_distances_of_other_pairs_Å": {"Sr–P": 3.21, "Sr–Co": 3.52}, "lowest_mixture_of_other_formulas": [{"formula": "Sr3(PO4)2", "space_group": "R-3m", "share_of_atoms": 0.5, "formation_energy_eV_per_atom": -3.253, "structure_is_from": "the Materials Project"}, {"formula": "SrCo2(PO4)2", "space_group": "P-1", "share_of_atoms": 0.5, "formation_energy_eV_per_atom": -2.452, "structure_is_from": "the Materials Project"}], "energy_above_that_mixture_meV_per_atom": -2}, "measured": ["Measured at an unlisted temperature: a = 11.699 Å, b = 9.996 Å, c = 9.067 Å and β = 97.51° (Zhurnal Neorganicheskoi Khimii 46, 1453, 2001; COD 1531119). The relaxed volume is 0.4% larger. In the measured cell, the relaxed fractional coordinates put every atom within 0.11 Å of its measured place.", "Measured: volume 13.48 Å³/atom (diffraction)."], "notes_on_the_results": {"notes": ["The lowest orders that were compared lie within 1 meV per magnetic atom of each other, so in this method the crystal would order only below about 10 K, if at all, unless other pairs of spins couple more strongly.", "Through its 9 O, Sr1 shares a face with 1 Co, edges with 3 Sr, 2 Co and 3 P, and corners with 2 Sr, 1 Co and 3 P. Through its 8 O, Sr2 shares edges with 4 Sr, 1 Co and 3 P, and corners with 3 Sr, 2 Co and 2 P. Through its 8 O, Sr3 shares edges with 4 Sr, 2 Co and 3 P, and corners with 3 Sr, 1 Co and 2 P. Through its 6 O, Co1 shares edges with 4 Sr and 2 P, and corners with 4 Sr and 2 P. Through its 6 O, Co2 shares a face with 1 Sr, edges with 3 Sr and 1 P, and corners with 2 Sr and 4 P. Through its 4 O, P1 shares edges with 3 Sr and 1 Co, and corners with 2 Sr and 1 Co. Through its 4 O, P2 shares edges with 3 Sr, and corners with 2 Sr and 3 Co. Through its 4 O, P3 shares edges with 3 Sr and 1 Co, and corners with 3 Sr and 1 Co.", "The relaxed crystal is itself among the listed phases, one from the Materials Project, and the Materials Project or the COD lists a sample in its space group.", "The magnetic order is undecided, since the lowest states are too close to rank with confidence.", "Occupations of the d shells' natural orbitals, out of 1 for each spin, with U = 2.3 eV on Co: Co1, majority 1.00 × 3, 0.99 × 2 and minority 1.00, 0.99, 0.14, 0.08, 0.04; Co2, majority 1.00 × 4, 0.99 and minority 1.00, 0.99, 0.10 × 2, 0.03.", "The electrons with a U may settle in several states, and this is the lowest that a search found in this cell.", "The band gap runs from the top of the valence bands at a point near k = (0.36, 0, −0.52) in the majority spin to the bottom of the conduction bands at Γ in the other. The least direct gap within one spin lies at the zone-boundary point k = (0.5, 0, 0). Here k is in the reciprocal axes of the conventional cell."]}, "run_times": {"relaxation_and_ground_state": ["The learned potential PET-OMat, first guess at the structure, which DFT may not use (78 atoms): 16 s on 4 vCPUs (Intel Xeon).", "r²SCAN+U single point, 30 runs: from 21 s (78 atoms, 12 k-points, light settings) to 5.0 min (78 atoms, 40 k-points, spin-polarised) on 16 vCPUs (AMD EPYC), summing to 40 min.", "r²SCAN+U search for the lowest filling of the orbitals, 2 runs (78 atoms, 4 k-points, spin-polarised, light settings): 1.8 to 16 min each on 16 vCPUs.", "r²SCAN+U relaxation (78 atoms, 12 k-points, spin-polarised, 6 steps): 99 s on 16 vCPUs (AMD EPYC).", "r²SCAN+U single point with band energies, 3 runs (78 atoms, 40 k-points, spin-polarised): from 3.4 min (bands at 10 k-points) to 6.7 min (bands at 57 k-points) on 16 vCPUs (AMD EPYC), summing to 16 min.", "Together these used 20 vCPU-hours."]}}